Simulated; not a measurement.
{"formula": "CsSnCl3", "space_group": "Pm-3m", "property": "the gap in a hybrid made for molecules, with unscreened exchange at long range", "method": {"name": "a long-range corrected hybrid, starting from the crystal as relaxed in r²SCAN+rVV10", "program": "dft", "settings": {"hybrid": "LC-wPBE"}, "run_in": "LC-ωPBE", "as_run": ["The DFT code calculated the crystal as relaxed in r²SCAN+rVV10, with no atom moved, in LC-ωPBE, which has no exact exchange at short range and 100% at long range, on PBE."], "in_general": "CAM-B3LYP (Yanai et al., 2004) and LC-ωPBE (Vydrov and Scuseria, 2006) lack a crystal's screening. Spin–orbit coupling and zero-point motion are left out. Allowing for those, in our tests CAM-B3LYP's gaps were 1 to 3 eV too wide in semiconductors and main-group oxides, and LC-ωPBE's 4 to 5, reaching 5 and 7 with partly filled d shells. CAM-B3LYP was within about 1 eV in alkali halides and alkaline-earth fluorides. The DFT code gives the levels and the moments. Our own scripts find the band edges, taking levels between the k-mesh's points from a like hybrid of shorter range."}, "notes": ["The DFT code calculated the crystal as relaxed in r²SCAN+rVV10, with no atom moved, in LC-ωPBE, which has no exact exchange at short range and 100% at long range, on PBE."], "structure": {"cell": {"a": 5.521}, "sites": [["Cs", "1a", 0, 0, 0], ["Sn", "1b", 0.5, 0.5, 0.5], ["Cl", "3c", 0, 0.5, 0.5]], "relaxed_in": "r²SCAN+rVV10", "starting_structure": "a calculated one from the Materials Project"}, "values": {"band_gap_by_LC-ωPBE_in_eV": 5.16}, "notes_on_the_results": {"notes": ["Band gap (LC-ωPBE): 5.16 eV, direct, at R. r²SCAN+rVV10's own gap is 0.81 eV, and direct."]}, "run_times": {"this_calculation": ["LC-ωPBE single point (5 atoms, 5×5×5 k-mesh): 22 s on 16 vCPUs (Intel Xeon).", "The DFT code, double-range-separated hybrid single point with band energies (5 atoms, 5×5×5 k-mesh, bands at 1 k-point): 31 s on 16 vCPUs (AMD EPYC).", "Together these used 14 vCPU-minutes."]}}